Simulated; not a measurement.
{"formula": "Ru2HfAl", "space_group": "P4/mmm", "property": "relaxed structure and formation energy", "method": {"name": "r²SCAN", "program": "dft", "known_error": "On alloys and other crystals with few anions or none in our tests, it missed measured formation enthalpies by 0.05 eV per atom and volumes by 1.5% on average. Its competing phases and elements may have used any of our builds. Put on one zero, their energies agreed within 0.13 meV per atom in nine of ten, but about one magnetic run in fifty ended in another state."}, "notes": ["A learned potential took the relaxation's first steps, and DFT finished it. No distortion of lower symmetry was looked for, except any that an order of spins or orbitals brings, so the crystal may be unstable against one.", "The values with spin–orbit coupling rest on a further run, with no atom moved. All the others leave it out.", "The hull is built from a list of measured and predicted phases of these elements, in the same method. Most of those were relaxed by a learned potential and then loosely by DFT, which in a few left the potential's cell as it was.", "In our tests the cohesive energies of 22 transition metals missed by 0.4 eV per atom on average, and a compound carries its elements' errors in proportion.", "The states at the Fermi level are averaged over about 0.1 eV.", "The formation energy is relative to hcp Ru, hcp Hf and fcc Al."], "structure": {"cell": {"a": 4.365, "c": 3.167}, "sites": [["Ru", "2e", 0, 0.5, 0.5], ["Hf", "1a", 0, 0, 0], ["Al", "1c", 0.5, 0.5, 0]], "relaxed_in": "r²SCAN", "before_relaxation": {"source": "a calculated one from the Alexandria database", "space_group": "P4/mmm", "cell": {"a": 4.38, "c": 3.195}, "sites": [["Ru", "2e", 0, 0.5, 0.5], ["Hf", "1a", 0, 0, 0], ["Al", "1c", 0.5, 0.5, 0]]}}, "values": {"formation_energy_eV_per_atom": -0.8, "energy_above_hull_meV_per_atom": 4, "cohesive_energy_eV_per_atom": 6.44, "band_gap_eV": 0.0, "states_at_fermi_level_per_eV_per_atom": 0.5, "unenhanced_sommerfeld_coefficient_mJ_per_K2_per_mol_of_atoms": 1.18, "density_g_per_cm3": 11.22, "volume_Å3_per_atom": 15.08, "magnetic_order": "none", "formation_energy_with_spin_orbit_eV_per_atom": -0.804, "band_gap_with_spin_orbit_eV": 0.0, "states_at_fermi_level_with_spin_orbit_per_eV_per_atom": 0.5, "dimensions_of_bonding": 3, "is_polar": false, "nearest_neighbours_Å": {"Ru–Al": 2.7, "Ru–Hf": 2.7}, "neighbours": {"Ru": "4 Hf at 2.70 Å, 4 Al at 2.70 Å and 6 Ru (4 at 3.09 and 2 at 3.17 Å)", "Hf": "8 Ru at 2.70 Å, 4 Al at 3.09 Å and 2 Hf at 3.17 Å", "Al": "8 Ru at 2.70 Å, 4 Hf at 3.09 Å and 2 Al at 3.17 Å"}, "lowest_mixture_of_other_formulas": [{"formula": "Hf3Ru4Al", "space_group": "R-3m", "share_of_atoms": 0.571, "formation_energy_eV_per_atom": -0.85, "structure_is_by_analogy": true}, {"formula": "HfRu6Al5", "space_group": "Immm", "share_of_atoms": 0.429, "formation_energy_eV_per_atom": -0.744, "structure_is_from": "Alexandria"}], "energy_above_that_mixture_meV_per_atom": 4}, "notes_on_the_results": {"notes": ["Another structure of this formula, one from the Materials Project in space group Fm-3m, lies 8 meV per atom above the crystal.", "No lower state came from starting with parallel spins."]}, "run_times": {"relaxation_and_ground_state": ["The learned potential PET-MAD, first guess at the structure, which DFT may not use (4 atoms): 8 s on 4 vCPUs (Intel Xeon).", "r²SCAN single point, 4 runs (4 atoms): from 6 s (144 k-points, spin-polarised) to 8 s (504 k-points, spin-polarised, light settings) on 4 vCPUs (AMD EPYC), summing to 28 s.", "r²SCAN relaxation (4 atoms, 576 k-points, 4 steps): 9 s on 4 vCPUs (AMD EPYC).", "r²SCAN relaxation (4 atoms, 3,388 k-points, 5 steps): 12 s on 16 vCPUs (AMD EPYC).", "r²SCAN single point with band energies (4 atoms, 700 k-points, bands at 328 k-points): 11 s on 4 vCPUs (AMD EPYC).", "r²SCAN single point with density of states (4 atoms, 2,662 k-points): 16 s on 4 vCPUs (AMD EPYC).", "r²SCAN+SOC single point with density of states (4 atoms, 2,662 k-points): 17 s on 16 vCPUs (AMD EPYC).", "Together these used 13 vCPU-minutes."]}}